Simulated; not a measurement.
{"formula": "Ta3PdAl2C", "space_group": "Fd-3m", "property": "relaxed structure and formation energy", "method": {"name": "r²SCAN", "program": "dft", "known_error": "On alloys and other crystals with few anions or none in our tests, it missed measured formation enthalpies by 0.05 eV per atom and volumes by 1.5% on average. Its competing phases and elements may have used any of our builds. Put on one zero, their energies agreed within 0.13 meV per atom in nine of ten, but about one magnetic run in fifty ended in another state."}, "notes": ["A learned potential took the relaxation's first steps, and DFT finished it. No distortion of lower symmetry was looked for, except any that an order of spins or orbitals brings, so the crystal may be unstable against one.", "The values with spin–orbit coupling rest on a further run, with no atom moved. All the others leave it out.", "The hull is built from a list of measured and predicted phases of these elements, in the same method. Most of those were relaxed by a learned potential and then loosely by DFT, which in a few left the potential's cell as it was.", "In our tests the cohesive energies of 22 transition metals missed by 0.4 eV per atom on average, and a compound carries its elements' errors in proportion.", "The states at the Fermi level are averaged over about 0.1 eV.", "Our list of phases has no other structure of this formula, so none was compared."], "structure": {"origin_choice": 2, "cell": {"a": 11.749}, "sites": [["Ta", "48f", 0.4436, 0.125, 0.125], ["Pd", "16c", 0, 0, 0], ["Al", "32e", 0.2087, 0.2087, 0.2087], ["C", "16d", 0.5, 0.5, 0.5]], "relaxed_in": "r²SCAN", "before_relaxation": {"source": "a guess, made by putting other elements into another crystal's structure, and relaxing or resizing it with learned potentials", "space_group": "Fd-3m", "origin_choice": 2, "cell": {"a": 11.723}, "sites": [["Ta", "48f", 0.4431, 0.125, 0.125], ["Pd", "16c", 0, 0, 0], ["Al", "32e", 0.2086, 0.2086, 0.2086], ["C", "16d", 0.5, 0.5, 0.5]]}}, "values": {"formation_energy_eV_per_atom": -0.702, "energy_above_hull_meV_per_atom": 0, "cohesive_energy_eV_per_atom": 6.81, "band_gap_eV": 0.0, "states_at_fermi_level_per_eV_per_atom": 0.36, "unenhanced_sommerfeld_coefficient_mJ_per_K2_per_mol_of_atoms": 0.85, "density_g_per_cm3": 11.72, "volume_Å3_per_atom": 14.48, "magnetic_order": "none", "formation_energy_with_spin_orbit_eV_per_atom": -0.706, "band_gap_with_spin_orbit_eV": 0.0, "states_at_fermi_level_with_spin_orbit_per_eV_per_atom": 0.32, "dimensions_of_bonding": 3, "is_polar": false, "nearest_neighbours_Å": {"Ta–C": 2.18, "Pd–Al": 2.55}, "neighbours": {"Ta": "2 C at 2.18 Å (145° apart), 4 Al (2 at 2.77 and 2 at 3.09 Å), 8 Ta (4 at 3.01 and 4 at 3.15 Å) and 2 Pd at 3.08 Å", "Pd": "6 Al at 2.55 Å and 6 Ta at 3.08 Å [icosahedron]", "Al": "3 Pd at 2.55 Å, 6 Ta (3 at 2.77 and 3 at 3.09 Å) and 3 Al at 2.78 Å", "C": "6 Ta at 2.18 Å [CTa₆ octahedron]"}, "lowest_mixture_of_other_formulas": [{"formula": "Ta2C", "space_group": "P-3m1", "share_of_atoms": 0.429, "formation_energy_eV_per_atom": -0.698, "structure_is_from": "the Materials Project"}, {"formula": "Ta2PdAl3", "space_group": "P6_3/mmc", "share_of_atoms": 0.429, "formation_energy_eV_per_atom": -0.577, "structure_is_from": "OQMD"}, {"formula": "PdAl", "space_group": "P2_13", "share_of_atoms": 0.143, "formation_energy_eV_per_atom": -0.926, "structure_is_from": "the Materials Project"}], "energy_above_that_mixture_meV_per_atom": -23}, "notes_on_the_results": {"notes": ["The formation energy is relative to bcc Ta, fcc Pd (ferromagnetic in r²SCAN, unlike the real metal; the moments lower that metal by about 10 meV per Pd atom), fcc Al and graphite.", "The relaxed crystal is itself among the listed phases, one built by analogy with a form of Ta₃CoAl₂C.", "No lower state came from starting with parallel spins."]}, "run_times": {"relaxation_and_ground_state": ["The learned potential PET-MAD, first guess at the structure, which DFT may not use (28 atoms): 10 s on 4 vCPUs (AMD EPYC).", "r²SCAN single point, 3 runs (28 atoms): from 16 s (5×5×5 k-mesh, light settings) to 29 s (6×6×6 k-mesh) on 4 vCPUs (AMD EPYC), summing to 65 s.", "r²SCAN single point, 2 runs (28 atoms, 5×5×5 k-mesh, spin-polarised, light settings): 8 to 9 s each on 16 vCPUs (AMD EPYC).", "r²SCAN relaxation (28 atoms, 5×5×5 k-mesh, 5 steps): 11 s on 16 vCPUs (AMD EPYC).", "r²SCAN single point with band energies (28 atoms, 5×5×5 k-mesh, bands at 29 k-points): 10 s on 16 vCPUs (AMD EPYC).", "r²SCAN single point with density of states (28 atoms, 4×4×4 k-mesh, 8×8×8 k-mesh for the density of states): 10 s on 16 vCPUs (AMD EPYC).", "r²SCAN+SOC single point with density of states (28 atoms, 4×4×4 k-mesh, 8×8×8 k-mesh for the density of states): 36 s on 16 vCPUs (AMD EPYC).", "Together these used 27 vCPU-minutes."]}}